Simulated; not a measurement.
{"formula": "K3TiOF5", "space_group": "Cm", "property": "band gap", "method": {"name": "HSE06, without phonons or spin–orbit coupling, but for the values that name the coupling", "program": "dft"}, "notes": ["Coordinates of k are in the reciprocal axes of the conventional cell."], "values": {"band_gap_eV": 6.26, "gap_type": "direct", "valence_top_at": "Γ", "conduction_bottom_at": "Γ", "least_direct_gap_eV": 6.26, "band_gap_with_spin_orbit_eV": 6.25}, "structure": {"cell": {"a": 10.462, "b": 6.015, "c": 6.291, "beta": 123.41}, "sites": [["K", "2a", 0, 0, 0], ["K", "2a", 0.2411, 0, 0.7342], ["K", "2a", 0.4848, 0, 0.4758], ["Ti", "2a", 0.7565, 0, 0.2616], ["O", "2a", 0.9383, 0, 0.5236], ["F", "2a", 0.5309, 0, 0.9335], ["F", "4b", 0.1765, 0.2759, 0.3803], ["F", "4b", 0.2889, 0.2732, 0.0779]], "relaxed_in": "r²SCAN", "starting_structure": "a calculated one from the Alexandria database"}, "ground_state": {"method": "r²SCAN", "program": "dft", "energy_above_hull_meV_per_atom": 22, "band_gap_eV": 4.73, "magnetic_order": "none"}, "notes_on_the_results": {"notes": ["The valence bands are as high at a point near k = (0.13, 0.33, 0.15), to within 0.01 eV.", "The gap with spin–orbit coupling is HSE06's, less the 0.01 eV that the coupling takes from the gap in r²SCAN on this structure."], "on_the_method": {"known_error": "In our tests on 35 oxides of early transition metals to which it gave over 4 eV, HSE06's gap was always wider than the measured one, mostly an edge of absorption, by 1.0 eV on average."}}, "run_times": {"this_property": ["HSE06 single point with band energies (10 atoms, 3×3×3 k-mesh, bands at 9 k-points): 14 s on 16 vCPUs (Intel Xeon).", "r²SCAN+SOC single point with band energies (10 atoms, 60 k-points, with a search for the band edges over many further k-points): 35 s on 16 vCPUs (Intel Xeon).", "Together these used 13 vCPU-minutes.", "Of these, the runs added for a study of the band edges with spin–orbit coupling (methods run: r²SCAN+SOC) used 9.3 vCPU-minutes.", "A calculation may also rest on runs that weren't added for it."]}}